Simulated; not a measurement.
{"formula": "Sr5As2OS", "space_group": "P4/mmm", "property": "electric field gradients and quadrupole couplings", "method": {"name": "r²SCAN+rVV10", "program": "dft", "known_error": "In our tests on 74 crystals, 83 quadrupole couplings of various elements lay typically 10% from the measured ones, and within 25% four times in five, though small ones can be far off."}, "notes": ["The gradients are for atoms at rest. Vzz is the tensor's principal value of largest size. A coupling is the size of eQVzz/h, for the isotope's tabulated quadrupole moment Q (Stone, IAEA, INDC(NDS)-0833, 2021). A site's number counts its element's sites in the structure's order.", "The remaining notes are on the crystal's structure and ground state.", "The gap in r²SCAN+rVV10 is typically 20 to 30% too narrow, by our tests."], "values": {"sites": {"Sr1": {"Vzz_1e21_V_per_m2": -5.3, "asymmetry": 0.0, "isotope": "87Sr", "quadrupole_coupling_size_MHz": 39.1, "highest_NQR_line_MHz": 6.52}, "Sr2": {"Vzz_1e21_V_per_m2": -15.6, "asymmetry": 0.2, "isotope": "87Sr", "quadrupole_coupling_size_MHz": 115, "highest_NQR_line_MHz": 19.1}, "Sr3": {"Vzz_1e21_V_per_m2": -3.85, "asymmetry": 0.0, "isotope": "87Sr", "quadrupole_coupling_size_MHz": 28.4, "highest_NQR_line_MHz": 4.74}, "As": {"Vzz_1e21_V_per_m2": -0.46, "asymmetry": 0.0, "Vzz_axis": "along c (towards a neighbouring Sr)", "isotope": "75As", "quadrupole_coupling_size_MHz": 3.48, "highest_NQR_line_MHz": 1.74}, "O": {"Vzz_1e21_V_per_m2": 4.86, "asymmetry": 0.0, "isotope": "17O", "quadrupole_coupling_size_MHz": 3.01, "highest_NQR_line_MHz": 0.903}, "S": {"Vzz_1e21_V_per_m2": -5.36, "asymmetry": 0.0, "isotope": "33S", "quadrupole_coupling_size_MHz": 8.99, "highest_NQR_line_MHz": 4.5}}}, "structure": {"cell": {"a": 4.734, "c": 11.2}, "sites": [["Sr", "1a", 0, 0, 0], ["Sr", "2e", 0, 0.5, 0.5], ["Sr", "2h", 0.5, 0.5, 0.2523], ["As", "2g", 0, 0, 0.2956], ["O", "1d", 0.5, 0.5, 0.5], ["S", "1c", 0.5, 0.5, 0]], "relaxed_in": "r²SCAN+rVV10", "starting_structure": "a calculated one from the Alexandria database"}, "ground_state": {"method": "r²SCAN+rVV10", "program": "dft", "energy_above_hull_meV_per_atom": 66, "magnetic_order": "none"}, "notes_on_the_results": {"notes": ["By Löwdin's projections, As's p orbital along the axis of Vzz holds 1.37 electrons, and the two across it 1.36 each on average. These counts move charge from anions to cations, so they compare only between sites with like neighbours, and to about 0.03 electron. In our tests an imbalance of under 0.2 electron followed the gradient poorly."]}, "run_times": {"this_property": ["r²SCAN+rVV10 single point with electric field gradients (9 atoms, 144 k-points): 15 s on 4 vCPUs (AMD EPYC).", "r²SCAN+rVV10 single point (9 atoms, 144 k-points): 18 s on 4 vCPUs (AMD EPYC).", "Together these used 2.2 vCPU-minutes."]}}